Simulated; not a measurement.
{"formula": "Ac4SbBr5", "space_group": "C2/m", "property": "Mössbauer parameters", "of": {"nucleus": "121Sb"}, "method": {"name": "r²SCAN+rVV10", "program": "dft", "known_error": "In our tests its isomer shifts missed 16 measured ones by 0.5 mm/s on average, and its quadrupole couplings missed 83 measured ones of various elements, three of them Sb's, by 10% in the median."}, "notes": ["The parameters are for atoms at rest. Velocities are for the γ ray of 37.13 keV. The coupling is eQVzz, for the ground level's tabulated quadrupole moment Q of −543 mb (Stone, IAEA, INDC(NDS)-0833, 2021).", "The hyperfine field rests on the calculated magnetic order, leaves out its orbital and dipolar parts, and isn't given as a value. At Sb in Pd₂MnSb it was 15% too large (Phys. Rev. C 13, OSTI 7362589).", "The isomer shift is against InSb, from the density at the nucleus by a straight line that is fitted to the measured shifts of 16 sites. In our tests that line put InSb itself at +0.47 mm/s, and not at zero. How well it ranks similar crystals hasn't been tested.", "Spin–orbit coupling is left out, which can move the gradients at and beside Sb. In our tests it moved some heavy elements' by next to nothing, and Bi's in Bi₂Se₃ by over half.", "The gradients are those of the magnetic state, whose order, uneven filling of the orbitals or slight distortion can give a site a gradient or an asymmetry that the structure's symmetry forbids.", "Where the asymmetry is near 1, the signs and Vzz's axis say little.", "The remaining notes are on the crystal's structure and ground state.", "Without a U, r²SCAN+rVV10 can turn an insulating oxide or halide with moments into a metal.", "r²SCAN+rVV10 can give a metal moments that are too large, or that the real one lacks, and can choose the wrong order."], "caution": "The crystal's structure or ground state is in some doubt; see the notes after the results.", "structure": {"cell": {"a": 19.135, "b": 4.315, "c": 9.415, "beta": 104.97}, "sites": [["Ac", "4i", 0.1767, 0, 0.0701], ["Ac", "4i", 0.4823, 0, 0.745], ["Sb", "2a", 0, 0, 0], ["Br", "2c", 0, 0, 0.5], ["Br", "4i", 0.3494, 0, 0.2074], ["Br", "4i", 0.3132, 0, 0.6705]], "relaxed_in": "r²SCAN+rVV10", "starting_structure": "a guess, made by putting other elements into a known structure and scaling its cell"}, "values": {"sites": {"Sb": {"isomer_shift_mm_per_s": 1.39, "quadrupole_coupling_mm_per_s": 2.53, "Vzz_1e21_V_per_m2": -5.77, "asymmetry": 0.86, "Vzz_axis": "along b", "contact_hyperfine_field_T": null}}}, "ground_state": {"method": "r²SCAN+rVV10", "program": "dft", "energy_above_hull_meV_per_atom": 127, "magnetic_order": "antiferromagnetic", "kind_of_order_is_decided_in_this_method": false}, "notes_on_the_results": {"notes": ["At Sb the calculation gives a contact hyperfine field of size 8.9 T.", "By Löwdin's projections, Sb's valence shell holds 1.36 s and 3.62 p electrons, of which the p orbital along the axis of Vzz holds 1.22 electrons, and the two across it 1.20 each on average. These counts move charge from anions to cations, so they compare only between sites with like neighbours, and to about 0.03 electron. In our tests an imbalance of under 0.2 electron followed the gradient poorly. In a few test crystals an s electron was worth about −19 mm/s of shift, and a p electron +1.", "The remaining notes are on the crystal's structure and ground state.", "The magnetic order is undecided, since the lowest states are too close to rank with confidence."]}, "run_times": {"this_property": ["r²SCAN+rVV10 single point with electric field gradients, 2 runs (20 atoms, spin-polarised): 7.1 min (144 k-points) and 7.8 min (324 k-points) on 16 vCPUs (Intel Xeon).", "r²SCAN+rVV10 single point (20 atoms, 144 k-points, spin-polarised): 5.1 min on 16 vCPUs (Intel Xeon).", "Together these used 5.3 vCPU-hours."]}}